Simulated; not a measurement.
{"formula": "Y4PdAg2Al", "space_group": "R-3m", "property": "electric field gradients and quadrupole couplings", "method": {"name": "r²SCAN", "program": "our DFT code", "known_error": "In our tests on 74 crystals, 83 quadrupole couplings of various elements lay typically 10% from the measured ones, and within 25% four times in five, though small ones can be far off."}, "notes": ["The gradients are for atoms at rest. Vzz is the tensor's principal value of largest size. A coupling is the size of eQVzz/h, for the isotope's tabulated quadrupole moment Q (Stone, IAEA, INDC(NDS)-0833, 2021). A site's number counts its element's sites in the structure's order.", "The gradient at Pd is what is left of large parts that cancel. In our repeats of gradients over 0.3 × 10²¹ V/m² that passed our other checks, our DFT code's and VASP's sizes differed by over a quarter at 3 of 36 sites of Pd and 12 of 55 of Pt."], "caution": "Some of these results are doubtful; see the notes after them.", "values": {"sites": {"Y1": {"Vzz_1e21_V_per_m2": -0.1, "asymmetry": 0.0}, "Y2": {"Vzz_1e21_V_per_m2": -0.85, "asymmetry": 0.0}, "Pd": {"Vzz_1e21_V_per_m2": 0.94, "asymmetry": 0.0, "isotope": "105Pd", "quadrupole_coupling_size_MHz": 15.0, "highest_NQR_line_MHz": 4.5}, "Ag": {"Vzz_1e21_V_per_m2": 0.05, "asymmetry": 0.0}, "Al": {"Vzz_1e21_V_per_m2": -0.63, "asymmetry": 0.0, "Vzz_axis": "along c (towards a neighbouring Y)", "isotope": "27Al", "quadrupole_coupling_size_MHz": 2.25, "highest_NQR_line_MHz": 0.675}}}, "structure": {"cell": {"a": 5.079, "c": 24.925}, "sites": [["Y", "6c", 0, 0, 0.1202], ["Y", "6c", 0, 0, 0.3716], ["Pd", "3a", 0, 0, 0], ["Ag", "6c", 0, 0, 0.243], ["Al", "3b", 0, 0, 0.5]], "relaxed_in": "r²SCAN", "starting_structure": "a calculated one from the Alexandria database"}, "ground_state": {"method": "r²SCAN", "program": "our DFT code", "energy_above_hull_meV_per_atom": 12, "magnetic_order": "none"}, "notes_on_the_results": {"notes": ["By Löwdin's projections, Al's p orbital along the axis of Vzz holds 0.94 electrons, and the two across it 0.90 each on average. These counts move charge from anions to cations, so they compare only between sites with like neighbours, and to about 0.03 electron. In our tests an imbalance of under 0.2 electron followed the gradient poorly.", "At Y1, Y2, Pd and Ag, a coarser mesh of k-points may change the gradient by up to a quarter, or by 0.04 × 10²¹ V/m² where it is small."]}, "run_times": {"this_property": ["Our DFT code, r²SCAN single point with electric field gradients, 2 runs (8 atoms): 9 s (1,323 k-points) and 13 s (2,048 k-points) on 16 vCPUs (AMD EPYC).", "Our DFT code, r²SCAN single point (8 atoms, 500 k-points): 15 s on 4 vCPUs (AMD EPYC).", "Together these used 6.9 vCPU-minutes."]}}